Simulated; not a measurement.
{"formula": "Rb2TcBr5F", "space_group": "I4mm", "property": "magnetic ground state among collinear orders", "method": {"name": "r²SCAN+rVV10", "program": "dft", "known_error": "On insulators without a U in our tests, it told rightly whether a magnet has a net moment or is an antiferromagnet in 124 of 135, missed measured ordered moments by 0.4 μB on average, and gave an order to 9 of 22 that really have none. Its competing phases and elements may have used any of our builds. Put on one zero, their energies agreed within 0.13 meV per atom in nine of ten, but about one magnetic run in fifty ended in another state."}, "notes": ["The moments are spins alone, and a site's is that within a sphere whose radius is about 0.4 of its atom's shortest bond. That holds only a third to three quarters of a 4d or 5d ion's spin.", "A label such as Br1 counts that element's sites, in the structure's order.", "Without a U, the gap in r²SCAN+rVV10 of a compound with moments on an open d shell can be several times too narrow."], "caution": "Some of these results are doubtful; see the notes after them.", "structure": {"cell": {"a": 7.345, "c": 10.057}, "sites": [["Rb", "4b", 0, 0.5, 0], ["Tc", "2a", 0, 0, 0.25], ["Br", "2a", 0, 0, 0.0018], ["Br", "8c", 0.2427, 0.2427, 0.2512], ["F", "2a", 0, 0, 0.4424]], "relaxed_in": "r²SCAN+rVV10", "starting_structure": "a calculated one from the Alexandria database"}, "values": {"magnetic_order": "antiferromagnetic", "kind_of_order_is_decided_in_this_method": true, "net_moment_μB_per_formula_unit": 0.0, "site_moments_μB": {"Tc": [1.62, -1.62], "Br1": [0.04, -0.04], "F": [0.11, -0.11]}, "list_of_orders": [{"order": "the ground state's order (spins opposed in half of the Tc–Tc pairs at 7.23 Å and all at 7.34 Å)", "energy_meV_per_magnetic_atom": -9.1}, {"order": "spins opposed in half of the Tc–Tc pairs at 7.23 Å and half at 7.34 Å", "energy_meV_per_magnetic_atom": -6.0}, {"order": "spins opposed in all of the Tc–Tc pairs at 7.23 Å and none at 7.34 Å", "energy_meV_per_magnetic_atom": -5.6}, {"order": "parallel spins", "energy_meV_per_magnetic_atom": 0}]}, "ground_state": {"method": "r²SCAN+rVV10", "program": "dft", "energy_above_hull_meV_per_atom": 39}, "notes_on_the_results": {"notes": ["By their coarse meshes of k-points, the list's energies can be several meV off.", "Spins are opposed in half of the Tc–Tc pairs at 7.23 Å and in all at 7.34 Å. The spins form alternating (110) layers, 5.2 Å apart. With its spins parallel, the net moment is 3.00 μB per formula unit, which counts the spin outside the spheres too.", "This is the lowest state found from five collinear starts. The list's distances and energies, per Tc, are from rougher runs with fewer k-points, on the structure relaxed from parallel spins. With the full k-points, and relaxed only where that promised a gain, this state lies 9.0 meV per Tc below parallel spins. Relaxing this order promised next to no gain, so its structure is the one to which the parallel start relaxed. The list leaves out the state without moments, which lies at +1581."]}}